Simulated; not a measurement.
{"formula": "Mg3Zn5", "space_group": "Cmmm", "property": "relaxed structure and formation energy", "method": {"name": "r²SCAN", "program": "dft", "known_error": "On alloys and other crystals with few anions or none in our tests, it missed measured formation enthalpies by 0.05 eV per atom and volumes by 1.5% on average. Its competing phases and elements may have used any of our builds. Put on one zero, their energies agreed within 0.13 meV per atom in nine of ten, but about one magnetic run in fifty ended in another state."}, "notes": ["DFT took every step of the relaxation. No distortion of lower symmetry was looked for, except any that an order of spins or orbitals brings, so the crystal may be unstable against one.", "The hull is built from a list of measured and predicted phases of these elements, in the same method. Most of those were relaxed by a learned potential and then loosely by DFT, which in a few left the potential's cell as it was.", "The states at the Fermi level are averaged over about 0.1 eV.", "A label such as Mg1 counts that element's sites, in the structure's order.", "The formation energy is relative to hcp Mg and hcp Zn.", "Our list of phases has no other structure of this formula, so none was compared."], "structure": {"cell": {"a": 7.585, "b": 8.401, "c": 4.159}, "sites": [["Mg", "2a", 0, 0, 0], ["Mg", "4j", 0, 0.2581, 0.5], ["Zn", "2b", 0.5, 0, 0], ["Zn", "4e", 0.25, 0.25, 0], ["Zn", "4h", 0.252, 0, 0.5]], "relaxed_in": "r²SCAN", "before_relaxation": {"source": "a calculated one from the Alexandria database", "space_group": "Cmmm", "cell": {"a": 7.611, "b": 8.529, "c": 4.26}, "sites": [["Mg", "2a", 0, 0, 0], ["Mg", "4j", 0, 0.2574, 0.5], ["Zn", "2b", 0.5, 0, 0], ["Zn", "4e", 0.25, 0.25, 0], ["Zn", "4h", 0.2519, 0, 0.5]]}}, "values": {"formation_energy_eV_per_atom": -0.023, "energy_above_hull_meV_per_atom": 132, "cohesive_energy_eV_per_atom": 1.58, "band_gap_eV": 0.0, "states_at_fermi_level_per_eV_per_atom": 0.29, "unenhanced_sommerfeld_coefficient_mJ_per_K2_per_mol_of_atoms": 0.68, "density_g_per_cm3": 5.01, "volume_Å3_per_atom": 16.56, "magnetic_order": "none", "dimensions_of_bonding": 3, "is_polar": false, "nearest_neighbours_Å": {"Mg–Zn": 2.77, "Zn–Zn": 2.8}, "neighbours": {"Mg1": "8 Zn (4 at 2.82 and 4 at 2.83 Å) and 4 Mg at 3.00 Å [cuboctahedron]", "Mg2": "10 Zn at 2.77 to 2.91 Å and 2 Mg at 3.00 Å [cuboctahedron]", "Zn1": "8 Zn (4 at 2.80 and 4 at 2.83 Å) and 4 Mg at 2.91 Å [cuboctahedron]", "Zn2": "6 Mg (4 at 2.81 and 2 at 2.83 Å) and 6 Zn (2 at 2.83 and 4 at 2.96 Å) [cuboctahedron]", "Zn3": "6 Mg (2 at 2.77, 2 at 2.82 and 2 at 2.89 Å) and 6 Zn (2 at 2.80 and 4 at 2.96 Å) [cuboctahedron]"}, "lowest_mixture_of_other_formulas": [{"formula": "MgZn2", "space_group": "P6_3/mmc", "share_of_atoms": 0.938, "formation_energy_eV_per_atom": -0.165, "structure_is_from": "the Materials Project"}, {"formula": "Mg", "share_of_atoms": 0.062}], "energy_above_that_mixture_meV_per_atom": 132}, "notes_on_the_results": {"notes": ["No lower state came from starting with parallel spins."]}, "run_times": {"relaxation_and_ground_state": ["The learned potential PET-MAD, first guess at the structure, which DFT may not use (8 atoms): 15 s on 4 vCPUs (AMD EPYC).", "r²SCAN single point, 10 runs (8 atoms): from 4 s (240 k-points, light settings) to 21 s (686 k-points) on 4 vCPUs, summing to 1.9 min.", "r²SCAN relaxation, 3 runs (8 atoms): from 10 s (256 k-points, 6 steps) to 18 s (672 k-points, 8 steps) on 16 vCPUs (Intel Xeon), summing to 43 s.", "r²SCAN relaxation (8 atoms, 120 k-points, 7 steps): 23 s on 4 vCPUs (Intel Xeon).", "r²SCAN single point with band energies (8 atoms, 336 k-points, bands at 274 k-points): 10 s on 16 vCPUs (Intel Xeon).", "Together these used 24 vCPU-minutes."]}}